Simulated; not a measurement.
{"formula": "Ag5ScSe4", "space_group": "C2/m", "property": "plasma frequency and Fermi velocity", "method": {"name": "r²SCAN", "program": "The DFT code and BoltzTraP2 26.3.1", "known_error": "In our tests on 28 metals, its plasma frequencies missed the measured ones by 13% in the median and were mostly too high, most of all in the magnets Fe and FeSn, at 1.7 and 2.6 times the measured."}, "notes": ["BoltzTraP2 interpolated the bands from 854 irreducible k-points. The sums over the Fermi surface are at 300 K, without spin–orbit coupling. The plasma frequency is Drude's, unscreened. All electrons are taken to have one mean free path λ, which isn't calculated. Correlations that make electrons heavier are left out.", "The remaining notes are on the crystal's structure and ground state.", "r²SCAN puts Cu's and Ag's filled d levels too high, so such a compound's gap is typically 0.6 to 1.1 eV too narrow, and can close."], "caution": "Some of these results are doubtful; see the notes after them.", "values": {"plasma_frequency_eV": 0.61, "rms_fermi_velocity_1e5_m_per_s": 2.59, "resistivity_times_mean_free_path_1e-16_ohm_m2": 416, "lowest_plasma_frequency_eV": 0.36, "highest_plasma_frequency_eV": 0.77, "resistivity_times_mean_free_path_along_best_axis_1e-16_ohm_m2": 295, "resistivity_times_mean_free_path_along_worst_axis_1e-16_ohm_m2": 977}, "structure": {"cell": {"a": 16.426, "b": 3.983, "c": 6.654, "beta": 102.7}, "sites": [["Ag", "2a", 0, 0, 0], ["Ag", "4i", 0.2997, 0, 0.4084], ["Ag", "4i", 0.3055, 0, 0.8489], ["Sc", "2c", 0, 0, 0.5], ["Se", "4i", 0.1441, 0, 0.8166], ["Se", "4i", 0.4421, 0, 0.7108]], "relaxed_in": "r²SCAN", "starting_structure": "a calculated one from the Alexandria database"}, "ground_state": {"method": "r²SCAN", "program": "dft", "energy_above_hull_meV_per_atom": 63, "magnetic_order": "none"}, "notes_on_the_results": {"notes": ["The plasma frequency is 0.77 eV at 4° from a, 0.62 along b and 0.36 at 4° from the normal to the ab plane, with a root mean square of 0.61. On their own k-mesh, these sums have 0.045 states per eV and atom at the Fermi level.", "The resistivity times λ is 295 × 10⁻¹⁶ Ω m² along b, 357 at 4° from a and 977 at 4° from the normal to the ab plane, with a harmonic mean of 416.", "In this method it has few carriers, whose number rests on a slight overlap of the bands, so these figures are only rough."]}, "run_times": {"this_property": ["r²SCAN single point with band energies, 5 runs (10 atoms, 200 k-points): from 12 s (bands at 296 k-points) to 25 s (bands at 854 k-points) on 16 vCPUs (AMD EPYC), summing to 82 s.", "BoltzTraP2, band interpolation and Boltzmann transport, 3 runs (10 atoms, 3 bands): from 3 s (112 irreducible k-points) to 6 s (854 irreducible k-points) on 4 vCPUs (Intel Xeon), summing to 13 s.", "Together these used 23 vCPU-minutes."]}}